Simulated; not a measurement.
{"formula": "Rb2PbHfTe4", "space_group": "P2/m", "property": "refractive index and optical absorption", "method": {"name": "r²SCAN+rVV10 by independent particles, moved to HSE06's gap, without excitons, local fields, phonons or spin–orbit coupling", "program": "dft", "known_error": "In our tests on 54 crystals with direct gaps over 1.2 eV, it missed the refractive index measured below the gap by 3% on average, while Abbe numbers were about a quarter too high, and absorption near the edge was often only half the measured."}, "notes": ["If p, d or f levels of Pb and Te form a band edge, spin–orbit coupling mixes them, which can brighten a weak or forbidden transition, though not one that parity forbids, and can shrink the spread between polarisations.", "The onsets share the error of HSE06's gap. In our tests on 56 compounds of Tl, Pb or Bi, HSE06 without spin–orbit coupling missed the measured gap by 0.5 eV on average, and was usually too wide.", "Coordinates of k are in the reciprocal axes of the conventional cell.", "The remaining notes are on the crystal's structure and ground state.", "Without spin–orbit coupling, the gap in r²SCAN+rVV10 of a compound of Pb, Bi or Po can be far wider than the real one, as it is in PbTe and Bi₂Te₃.", "With spin–orbit coupling a gap in r²SCAN+rVV10 is usually too narrow, so it needn't be nearer the real one than the gap without."], "caution": "Some of these results are doubtful; see the notes after them.", "values": {"refractive_index_at_long_wavelengths": 2.97, "electronic_permittivity": 8.84, "refractive_index_at_589_nm": 4.28, "refractive_index_at_589_nm_by_polarisation": {"nearly perpendicular to the ab plane": 2.95, "along b": 3.92, "at 3° from a": 5.58}, "birefringence_at_long_wavelengths": 0.57, "birefringence_at_589_nm": 2.634, "abbe_number": null, "onset_of_direct_absorption_at_1_per_μm_eV": 1.27, "onset_above_band_gap_eV": 0.37, "onset_of_direct_absorption_at_10_per_μm_eV": 2.08, "direct_absorption_at_589_nm_per_μm": 13, "efficiency_of_an_ideal_solar_cell_0.5_μm_thick_by_direct_absorption_percent": 21.0}, "structure": {"cell": {"a": 7.924, "b": 4.388, "c": 8.679, "beta": 105.94}, "sites": [["Rb", "1a", 0, 0, 0], ["Rb", "1e", 0.5, 0.5, 0], ["Pb", "1f", 0, 0.5, 0.5], ["Hf", "1g", 0.5, 0, 0.5], ["Te", "2m", 0.2636, 0, 0.7005], ["Te", "2n", 0.2918, 0.5, 0.3085]], "relaxed_in": "r²SCAN+rVV10", "starting_structure": "a calculated one from the Alexandria database"}, "ground_state": {"method": "r²SCAN+rVV10", "program": "dft", "energy_above_hull_meV_per_atom": 14, "magnetic_order": "none"}, "notes_on_the_results": {"notes": ["Every transition is moved up by 0.31 eV, which makes the least direct gap 1.00 eV, as in HSE06. The band gap in HSE06 is 0.90 eV, and without phonons nothing is absorbed between the two.", "The transition across r²SCAN+rVV10's least direct gap, at the zone-boundary point k = (0.5, 0, 0), is weak: its Kane energy 2|p|²/m is 0.07 eV, as a mean over polarisations. The first transition at that point whose mean Kane energy is 1 eV or more lies 1.02 eV higher.", "Some polarisation reaches 1 per μm at 1.25 eV, and at 2.00 eV all of them do, a spread of 0.75 eV. The first polarisation lies along b and the last nearly perpendicular to the ab plane, 90° apart.", "Up to 8 eV, the mean ε₂, smoothed by 0.1 eV, has peaks of 1.5 at 1.5 eV, 13 at 2.3 eV and 11 at 4.6 eV.", "Light of 589 nm lies above the direct gap, so the index there is the real part of a complex one, which we haven't tested and which can change fast with the wavelength. The mean index doesn't rise from 656 nm to 486, where it is 3.63 and 2.64, so it has no Abbe number.", "Sunlight (AM1.5G) offers 52.1 mA/cm² above the band gap of 0.90 eV, of which a film 500 nm thick on a mirror, with no reflection at its front, absorbs 37.8 by direct transitions. With only the radiative loss of a perfect absorber with that gap, a film's efficiency would be 21.0%.", "Spin–orbit coupling, which is left out, narrows the least direct gap by 0.16 eV, and may move the onsets by as much."]}, "run_times": {"this_property": ["HSE06 single point with band energies (8 atoms, 48 k-points, bands at 5 k-points): 35 s on 16 vCPUs (Intel Xeon).", "r²SCAN+rVV10 single point with independent-particle optics (8 atoms, 120 k-points, 60-point k-mesh for the optics, 116 bands, k·p interpolation between the k-points): 77 s on 4 vCPUs (Intel Xeon).", "r²SCAN+rVV10 single point with independent-particle optics (8 atoms, 120 k-points, 1 k-point for the optics, 20 empty bands): 99 s on 4 vCPUs (Intel Xeon).", "Together these used 21 vCPU-minutes."]}}